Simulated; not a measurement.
{"formula": "Rb3In3RuO8", "space_group": "R-3m", "property": "refractive index and optical absorption", "method": {"name": "r²SCAN by independent particles, moved to HSE06's gap, without excitons, local fields, phonons or spin–orbit coupling", "program": "dft", "known_error": "We have no test on magnets, and in our tests on 54 other crystals with direct gaps over 1.2 eV, it missed the refractive index measured below the gap by 3% on average."}, "notes": ["Spin–orbit coupling, which is left out, may change the gap and this spectrum.", "The onsets share the error of HSE06's gap. In our one test on a magnet of a 4d or 5d metal HSE06's gap was about 2 eV wider than the measured one, and in 44 magnetic insulators of 3d metals it missed by 0.7 eV on average.", "The remaining notes are on the crystal's structure and ground state.", "r²SCAN can choose the wrong magnetic order, or give one to a crystal that really has none."], "caution": "Some of these results are doubtful; see the notes after them.", "values": {"refractive_index_at_long_wavelengths": 1.94, "electronic_permittivity": 3.77, "refractive_index_at_589_nm": 2.08, "refractive_index_at_589_nm_by_polarisation": {"across c": 2.14, "along c": 1.96}, "birefringence_at_long_wavelengths": 0.155, "birefringence_at_589_nm": 0.26, "abbe_number": null, "onset_of_direct_absorption_at_1_per_μm_eV": 2.11, "onset_above_band_gap_eV": 0.08, "onset_of_direct_absorption_at_10_per_μm_eV": 4.17, "direct_absorption_at_589_nm_per_μm": 0.82, "efficiency_of_an_ideal_solar_cell_0.5_μm_thick_by_direct_absorption_percent": 7.4}, "structure": {"cell": {"a": 6.541, "c": 19.37}, "sites": [["Rb", "9d", 0.5, 0, 0.5], ["In", "9e", 0.5, 0, 0], ["Ru", "3a", 0, 0, 0], ["O", "6c", 0, 0, 0.2764], ["O", "18h", 0.155, 0.845, 0.0542]], "relaxed_in": "r²SCAN", "starting_structure": "a calculated one from the Alexandria database"}, "ground_state": {"method": "r²SCAN", "program": "dft", "energy_above_hull_meV_per_atom": 25, "magnetic_order": "antiferromagnetic", "kind_of_order_is_decided_in_this_method": false}, "notes_on_the_results": {"notes": ["Every transition is moved up by 1.53 eV, which makes the least direct gap 2.10 eV, as in HSE06. The band gap in HSE06 is 2.04 eV, and without phonons nothing is absorbed between the two.", "The transition across r²SCAN's least direct gap is forbidden or nearly so: its Kane energy 2|p|²/m is under 0.01 eV. No transition at that point up to 3.0 eV higher has a mean Kane energy of 1 eV.", "Some polarisation reaches 1 per μm at 2.10 eV, and each has done so by 2.70 eV. But they don't all reach it at once until 4.05 eV. By axis, it is first reached at 2.15 eV across c and 2.10 eV along c.", "Up to 9 eV, the mean ε₂, smoothed by 0.1 eV, has peaks of 0.37 at 2.2 eV, 0.35 at 3.5 eV, 2.3 at 4.4 eV and 4.4 at 7.0 eV.", "Light of 589 nm lies above the direct gap, so the index there is the real part of a complex one, which we haven't tested and which can change fast with the wavelength. The mean index rises by 0.0024 from 656 to 486 nm, for an Abbe number of 449.9, which doesn't count, since the crystal absorbs at or near those wavelengths.", "Sunlight (AM1.5G) offers 13.8 mA/cm² above the band gap of 2.04 eV, of which a film 500 nm thick on a mirror, with no reflection at its front, absorbs 4.7 by direct transitions. With only the radiative loss of a perfect absorber with that gap, a film's efficiency would be 7.4%. That is as uncertain as the absorption near the edge.", "The shift exceeds the gap that it corrects, so the strength of the absorption near the edge is uncertain. Where that absorption is strong, the index is uncertain too, even at long wavelengths. In a magnet one shift for all transitions is crude, and those within an ion's own shell, which colour many such crystals, are missing.", "The order of its spins splits polarisations that the given structure makes alike, so the spread of the onsets is unsure, and the birefringence may owe something to that order.", "HSE06 can hold up moments and open a false gap in a compound of a 4d or 5d metal that is really a metal, as many ruthenates and molybdates are.", "The remaining notes are on the crystal's structure and ground state.", "The magnetic order is undecided, since the lowest states are too close to rank with confidence.", "The gap depends on the order: in r²SCAN and on the same k-points, another state, with a net moment of 2.0 μB per formula unit, has a gap that is 0.07 eV narrower.", "Without a U, the gap in r²SCAN of a compound with moments on an open d shell can be several times too narrow.", "The ground state leaves out spin–orbit coupling, which is strong on Ru, and can change or remove the moments, and with them the order and any gap."]}, "run_times": {"this_property": ["HSE06 single point with band energies (30 atoms, 24 k-points, bands at 5 k-points, spin-polarised): 2.0 min on 32 vCPUs (Intel Xeon).", "r²SCAN single point with independent-particle optics (30 atoms, 100 k-points, 238 bands, k·p interpolation between the k-points, spin-polarised): 2.1 min on 16 vCPUs (Intel Xeon).", "r²SCAN single point with independent-particle optics (30 atoms, 100 k-points, 1 k-point for the optics, 50 empty bands, spin-polarised): 98 s on 16 vCPUs (Intel Xeon).", "Together these used 2.1 vCPU-hours."]}}